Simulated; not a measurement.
{"material": "WB₂ on GaN(000-1)", "family": "contacts to nitride semiconductors", "design": {"semiconductor": "GaN", "face": "(000-1)", "contact": "WB2"}, "name": "WB₂ on GaN(000-1)", "semiconductor": "GaN", "semiconductor_face": "(000-1)", "contact": "WB2", "contact_structure": "relaxed from COD 1510852", "contact_space_group": "P6_3/mmc", "spin": "none, so any magnetic order is left out", "terminating_element": null, "segregated_element": null, "method": "Periodic cells of alternating semiconductor and contact, each with two interfaces and its own orientation of the contact, which takes the strain. The learned potential PET-MAD chose each cell's endings and arrangement. Our DFT code then relaxed all but the semiconductor's middle in r²SCAN (PAW, 480 eV). A barrier joins r²SCAN's Fermi level to the bulk's HSE06 band edges through the electrostatic potential in that middle, with spin–orbit coupling in the valence edge. It is the named face's, and the interface energy is the mean of that face's and the opposite one's. The interface energy is against the bulk semiconductor and the strained contact, whose strain energy is the learned potential's, at the chemical potentials given, which are in the middle of any range that is left free, and against the pure element for any added atoms. That with no reservoir has each cell at the potentials that favour it least, of those that the two crystals allow. A relaxation has settled once its forces are under 0.12 eV/Å and the next step promises under 0.03 eV, or once they are under 0.35 eV/Å and two steps have gained under 0.03 eV.", "check_against_measurements": {"summary": "This method failed its comparison with measurements on such contacts. Against published electron barriers of 13 contacts on GaN and AlN, it was 1.16 eV off (root mean square), though studies of n-type and p-type layers differ by more than that among themselves. Within one study, the difference between two contacts was 1.00 eV off, which is worse than the 0.42 eV of predicting none. AlGaN₂, BN, most compounds and interface energies are unchecked. That comparison came before the search was made to favour stoichiometric faces, and a rerun of most of its cases was still worse than predicting none. The calculated gaps of GaN and AlN are 3.15 and 5.61 eV, against a measured 3.43 (Liu et al., MRS Proceedings) and 6.02 (Physical Review B 82, 075208, 2010). So these values are this method's, and aren't known to be a real contact's.", "properties": {}}, "notes": ["with one cell, the barrier is that of the arrangement found, and another search could give a different one", "on this polar face the barrier is rough, as the potential's slope in the semiconductor's middle is followed in a straight line to the face", "every interface is clean and at 0 K; the search lets the outer 3 to 4 Å of each crystal mix, which for a reactive metal can take up most or all of the contact, as that may be only 11 Å thick", "the search is short and can miss the lowest arrangement, and the barriers have no image lowering or band bending", "the k-mesh is shifted to leave out the zone's centre, so states at a band's very edge aren't sampled; a negative barrier means that the Fermi level lies in the band, and its size is rough", "VASP supplied the band edges' small steps from the k-mesh to the true extrema, and the spin–orbit shift", "in choosing the cells, any more or less N than a stoichiometric face has was priced at whichever end of the semiconductor's range of chemical potentials favours it least", "the search could add or remove outer atoms, so the element that meets the contact needn't be the one that usually ends this face"], "caution": "Some of these results are doubtful; see the notes after them.", "electron_barrier_eV": -0.04, "hole_barrier_eV": 3.19, "hse06_band_gap_eV": 3.15, "interface_energy_J_per_m2": 1.26, "interface_energy_with_no_reservoir_J_per_m2": 1.64, "values_are": "means over the cells", "cells_without_a_result": 0, "barrier_standard_error_eV": 0.27, "barrier_standard_error_is": "from the 0.27 eV by which such a contact's cells usually scatter", "chemical_potentials_against_the_elements_eV": {"Ga": -0.65, "N": -0.65, "W": -0.5, "B": -0.25}, "cells": [{"contact_face": "(0001)", "contact_strains_percent": [5.9, 5.9], "area_angstrom2": 26.4, "formula": "B41Ga27N27W18", "electron_barrier_eV": -0.04, "hole_barrier_eV": 3.19, "interface_energy_J_per_m2": 1.26, "rough_electron_barrier_at_the_opposite_face_eV": 1.22, "k_mesh": [6, 6, 1], "largest_force_eV_per_angstrom": 0.114, "relaxation_settled": true, "thickest_mixed_layer_angstrom": 0.0, "contact_atoms": 59, "contact_atoms_over_3.6_angstrom_from_the_semiconductors": 45, "structure_from_the_learned_potential": {"lattice_angstrom": [[4.783, 2.761, 0.0], [-4.783, 2.761, 0.0], [-3.201, 0.017, 45.656]], "species": ["B", "B", "B", "W", "W", "W", "B", "B", "B", "B", "B", "B", "Ga", "Ga", "Ga", "N", "N", "N", "Ga", "Ga", "Ga", "N", "N", "N", "Ga", "Ga", "Ga", "N", "N", "N", "Ga", "Ga", "Ga", "N", "N", "N", "Ga", "Ga", "Ga", "N", "N", "N", "Ga", "Ga", "Ga", "N", "N", "N", "Ga", "Ga", "Ga", "N", "N", "N", "Ga", "Ga", "Ga", "N", "N", "N", "Ga", "Ga", "Ga", "N", "N", "N", "B", "B", "B", "B", "B", "W", "W", "W", "B", "B", "B", "B", "B", "B", "W", "W", "W", "B", "B", "B", "B", "B", "B", "W", "W", "W", "B", "B", "B", "B", "B", "B", "W", "W", "W", "B", "B", "B", "B", "B", "B", "W", "W", "W", "B", "B", "B"], "cartesian_positions_angstrom": [[-1.593, 2.752, -16.01], [1.596, 2.752, -16.01], [-4.781, 2.752, -16.01], [0.0, 3.675, -14.473], [-3.188, 3.675, -14.473], [-1.594, 0.914, -14.473], [-3.186, 1.834, -13.018], [0.002, 1.834, -13.018], [-1.592, 4.595, -13.018], [-1.593, 2.753, -12.897], [1.596, 2.753, -12.897], [-4.781, 2.753, -12.897], [-1.593, 2.756, -10.694], [1.595, 2.756, -10.694], [4.784, 2.757, -10.694], [0.001, 3.677, -10.052], [1.595, 0.915, -10.052], [3.188, 3.676, -10.052], [0.0, 3.677, -8.095], [-1.593, 0.916, -8.095], [1.595, 0.917, -8.095], [1.594, 2.758, -7.463], [-1.595, 2.757, -7.463], [4.783, 2.756, -7.463], [-1.593, 2.76, -5.507], [0.0, -0.001, -5.508], [1.595, 2.76, -5.507], [-3.188, 3.679, -4.871], [3.188, 3.68, -4.871], [0.0, 3.681, -4.871], [-3.188, 3.682, -2.917], [3.188, 3.682, -2.917], [0.0, 3.682, -2.917], [-1.594, 2.761, -2.277], [0.0, 0.0, -2.277], [1.594, 2.761, -2.277], [-1.594, 2.761, -0.32], [0.0, 0.0, -0.32], [1.594, 2.761, -0.32], [-3.188, 3.682, 0.32], [3.188, 3.682, 0.32], [0.0, 3.682, 0.32], [-3.188, 3.682, 2.277], [3.188, 3.682, 2.277], [0.0, 3.682, 2.277], [-1.594, 2.761, 2.917], [0.0, 0.0, 2.917], [1.594, 2.761, 2.917], [-1.593, 2.765, 4.861], [0.001, 0.003, 4.861], [1.595, 2.764, 4.861], [-3.188, 3.684, 5.514], [3.189, 3.685, 5.514], [0.0, 3.684, 5.514], [0.0, 3.687, 7.45], [-3.188, 3.686, 7.45], [-1.595, 0.924, 7.45], [-0.0, 0.005, 8.11], [1.592, 2.764, 8.11], [-1.593, 2.764, 8.11], [0.001, 0.011, 10.045], [-1.589, 2.765, 10.045], [1.591, 2.765, 10.045], [1.594, 0.927, 10.718], [0.001, 3.687, 10.72], [-1.593, 0.926, 10.719], [-3.078, 3.625, 12.258], [0.002, 3.812, 12.259], [3.082, 3.626, 12.258], [3.187, 1.845, 12.72], [-3.188, 1.849, 12.72], [1.509, 2.72, 13.823], [-0.002, 0.112, 13.823], [-1.503, 2.716, 13.824], [3.18, 3.685, 15.41], [-0.001, 3.696, 15.41], [-3.184, 3.686, 15.411], [-1.602, 2.77, 16.04], [-0.003, 0.001, 16.041], [1.596, 2.77, 16.041], [1.594, 0.927, 17.611], [-1.6, 0.927, 17.611], [-0.003, 3.692, 17.611], [-1.598, 2.77, 19.121], [-0.004, 0.009, 19.121], [1.589, 2.77, 19.121], [3.184, 1.85, 19.12], [-0.004, 1.85, 19.118], [-3.192, 1.85, 19.12], [1.589, 0.931, 20.63], [-1.599, 0.931, 20.63], [-0.005, 3.692, 20.63], [-1.6, 2.769, 22.196], [-0.006, 0.008, 22.196], [1.588, 2.769, 22.196], [1.588, 0.927, 22.845], [-1.601, 0.927, 22.845], [-0.007, 3.688, 22.845], [-1.602, 2.769, 24.412], [-0.007, 0.008, 24.412], [1.587, 2.769, 24.412], [3.18, 1.85, 25.921], [-0.008, 1.85, 25.921], [-3.196, 1.85, 25.921], [1.587, 0.93, 25.921], [-1.602, 0.93, 25.921], [-0.008, 3.691, 25.921], [-1.603, 2.77, 27.427], [-0.008, 0.009, 27.427], [1.586, 2.77, 27.427], [1.584, 0.929, 28.988], [-1.605, 0.929, 28.988], [-0.011, 3.691, 28.988]]}, "structure_relaxed_in_r2scan": {"lattice_angstrom": [[4.783, 2.761, 0.0], [-4.783, 2.761, 0.0], [-3.197, 0.019, 45.638]], "species": ["B", "B", "B", "W", "W", "W", "B", "B", "B", "B", "B", "B", "Ga", "Ga", "Ga", "N", "N", "N", "Ga", "Ga", "Ga", "N", "N", "N", "Ga", "Ga", "Ga", "N", "N", "N", "Ga", "Ga", "Ga", "N", "N", "N", "Ga", "Ga", "Ga", "N", "N", "N", "Ga", "Ga", "Ga", "N", "N", "N", "Ga", "Ga", "Ga", "N", "N", "N", "Ga", "Ga", "Ga", "N", "N", "N", "Ga", "Ga", "Ga", "N", "N", "N", "B", "B", "B", "B", "B", "W", "W", "W", "B", "B", "B", "B", "B", "B", "W", "W", "W", "B", "B", "B", "B", "B", "B", "W", "W", "W", "B", "B", "B", "B", "B", "B", "W", "W", "W", "B", "B", "B", "B", "B", "B", "W", "W", "W", "B", "B", "B"], "cartesian_positions_angstrom": [[-1.593, 2.755, -15.994], [1.595, 2.754, -15.994], [-4.781, 2.754, -15.994], [0.001, 3.674, -14.475], [-3.188, 3.674, -14.475], [-1.593, 0.913, -14.475], [-3.188, 1.83, -13.039], [0.001, 1.83, -13.039], [-1.593, 4.591, -13.041], [-1.593, 2.753, -12.91], [1.595, 2.753, -12.91], [-4.781, 2.753, -12.91], [-1.594, 2.76, -10.704], [1.595, 2.76, -10.704], [4.783, 2.76, -10.704], [0.0, 3.68, -10.046], [1.595, 0.919, -10.046], [3.189, 3.68, -10.046], [0.0, 3.68, -8.096], [-1.594, 0.919, -8.096], [1.595, 0.919, -8.096], [1.594, 2.76, -7.456], [-1.594, 2.76, -7.456], [4.783, 2.76, -7.456], [-1.594, 2.76, -5.506], [0.0, -0.001, -5.506], [1.594, 2.76, -5.506], [-3.188, 3.681, -4.865], [3.189, 3.681, -4.865], [0.0, 3.681, -4.865], [-3.188, 3.682, -2.917], [3.188, 3.682, -2.917], [0.0, 3.682, -2.917], [-1.594, 2.761, -2.277], [0.0, 0.0, -2.277], [1.594, 2.761, -2.277], [-1.594, 2.761, -0.32], [0.0, 0.0, -0.32], [1.594, 2.761, -0.32], [-3.188, 3.682, 0.32], [3.188, 3.682, 0.32], [0.0, 3.682, 0.32], [-3.188, 3.682, 2.277], [3.188, 3.682, 2.277], [0.0, 3.682, 2.277], [-1.594, 2.761, 2.917], [0.0, 0.0, 2.917], [1.594, 2.761, 2.917], [-1.595, 2.764, 4.864], [-0.0, 0.003, 4.864], [1.594, 2.764, 4.864], [-3.189, 3.684, 5.516], [3.188, 3.684, 5.516], [-0.001, 3.685, 5.515], [-0.001, 3.687, 7.46], [-3.189, 3.686, 7.46], [-1.596, 0.925, 7.46], [-0.001, 0.007, 8.113], [1.591, 2.765, 8.113], [-1.594, 2.765, 8.113], [-0.002, 0.011, 10.059], [-1.592, 2.766, 10.058], [1.588, 2.766, 10.058], [1.59, 0.928, 10.712], [-0.002, 3.686, 10.714], [-1.595, 0.928, 10.712], [-3.084, 3.628, 12.263], [-0.003, 3.816, 12.265], [3.077, 3.628, 12.263], [3.186, 1.85, 12.721], [-3.193, 1.85, 12.721], [1.492, 2.71, 13.804], [-0.004, 0.132, 13.801], [-1.499, 2.709, 13.804], [3.197, 3.701, 15.379], [-0.004, 3.672, 15.378], [-3.206, 3.701, 15.379], [-1.592, 2.767, 16.0], [-0.004, 0.018, 15.998], [1.583, 2.767, 16.0], [1.592, 0.928, 17.6], [-1.602, 0.928, 17.6], [-0.005, 3.7, 17.6], [-1.598, 2.769, 19.09], [-0.005, 0.01, 19.09], [1.587, 2.77, 19.09], [3.183, 1.85, 19.096], [-0.005, 1.849, 19.089], [-3.194, 1.85, 19.096], [1.589, 0.931, 20.611], [-1.6, 0.931, 20.611], [-0.006, 3.688, 20.612], [-1.599, 2.773, 22.165], [-0.006, 0.012, 22.162], [1.587, 2.773, 22.165], [1.587, 0.936, 22.83], [-1.599, 0.935, 22.83], [-0.006, 3.697, 22.83], [-1.603, 2.772, 24.383], [-0.007, 0.011, 24.383], [1.59, 2.772, 24.383], [3.181, 1.852, 25.902], [-0.007, 1.852, 25.9], [-3.195, 1.852, 25.902], [1.587, 0.933, 25.902], [-1.601, 0.933, 25.902], [-0.007, 3.694, 25.902], [-1.6, 2.772, 27.408], [-0.007, 0.008, 27.409], [1.586, 2.772, 27.408], [1.587, 0.935, 28.964], [-1.601, 0.935, 28.964], [-0.007, 3.698, 28.964]]}}], "notes_on_the_results": {"notes": ["at electron barriers under 0.29 eV the Fermi level is inside r²SCAN's own conduction band, whose electrons may hold the barrier up", "the search could add or remove atoms at the chemical potentials given, as if from a reservoir, and the interface energy includes what that gained; had the two crystals been their only source, with pure elements left over, the same cells would give 1.64 J/m², or less if those elements reacted in turn"]}, "run_times": ["structure search with the learned potential PET-MAD, 3 runs (113 to 298 atoms): 1,108 to 1,702 s each on 16 vCPUs (AMD EPYC).", "r²SCAN relaxation in our DFT code (113 atoms): 140 s on 16 vCPUs (AMD EPYC).", "r²SCAN single point in our DFT code (113 atoms): 914 s on 16 vCPUs (Intel Xeon)."]}